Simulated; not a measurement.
{"formula": "Sc2ZrNi4Ge4", "space_group": "Immm", "property": "Bader charges", "method": {"name": "r²SCAN, with Bader's analysis of the density", "program": "our DFT code", "known_error": "In our tests on over 100 crystals, our DFT code's and VASP's mean charges of an element differed by 0.01 e in the median, and by about 0.3 e at most, in perchlorates, where our DFT code's match a calculation with all the electrons."}, "notes": ["Sites are numbered by element in the order of the structure's list, and are given only where an element's atoms differ by 0.05 e or more.", "A Bader charge is not an oxidation state: in a salt it's usually smaller, and in an alloy it also counts how the atoms share the space.", "Our own script averages the atoms' charges, and gives any maximum of the density on a bond between two like atoms of a non-metal or metalloid to those atoms.", "Electrons between the atoms, as in an electride, count as an atom's unless the density has a maximum there."], "structure": {"cell": {"a": 3.885, "b": 6.557, "c": 12.858}, "sites": [["Sc", "4i", 0, 0, 0.3727], ["Zr", "2b", 0, 0.5, 0.5], ["Ni", "8l", 0, 0.1968, 0.1782], ["Ge", "4g", 0, 0.3011, 0], ["Ge", "4j", 0.5, 0, 0.218]], "relaxed_in": "r²SCAN", "starting_structure": "a calculated one from the Open Quantum Materials Database"}, "values": {"mean_charges_e": {"Sc": 1.57, "Zr": 1.58, "Ni": -0.4, "Ge": -0.78}, "charges_of_unlike_sites_e": {"Ge1": -1.11, "Ge2": -0.45}, "mean_basin_volumes_Å3": {"Sc": 10.5, "Zr": 14.7, "Ni": 13.5, "Ge": 18.5}}, "ground_state": {"method": "r²SCAN", "program": "our DFT code", "energy_above_hull_meV_per_atom": 2, "magnetic_order": "none"}, "run_times": {"this_property": ["Our DFT code, r²SCAN single point with Bader charges (11 atoms, 512 k-points): 50 s on 4 vCPUs (AMD EPYC)."]}}